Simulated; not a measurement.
{"formula": "Mg2RhIn3", "space_group": "Pmma", "property": "relaxed structure and formation energy", "method": {"name": "r²SCAN", "program": "dft", "known_error": "On alloys and other crystals with few anions or none in our tests, it missed measured formation enthalpies by 0.05 eV per atom and volumes by 1.5% on average. Its competing phases and elements may have used any of our builds. Put on one zero, their energies agreed within 0.13 meV per atom in nine of ten, but about one magnetic run in fifty ended in another state."}, "notes": ["A learned potential took the relaxation's first steps, and DFT finished it. No distortion of lower symmetry was looked for, except any that an order of spins or orbitals brings, so the crystal may be unstable against one.", "The hull is built from a list of measured and predicted phases of these elements, in the same method. Most of those were relaxed by a learned potential and then loosely by DFT, which in a few left the potential's cell as it was.", "In our tests the cohesive energies of 22 transition metals missed by 0.4 eV per atom on average, and a compound carries its elements' errors in proportion.", "The states at the Fermi level are averaged over about 0.1 eV.", "A label such as Mg1 counts that element's sites, in the structure's order.", "The formation energy is relative to hcp Mg, fcc Rh and tetragonal In.", "Our list of phases has no other structure of this formula, so none was compared."], "structure": {"cell": {"a": 9.045, "b": 3.82, "c": 7.307}, "sites": [["Mg", "2a", 0, 0, 0], ["Mg", "2e", 0.25, 0, 0.4301], ["Rh", "2e", 0.25, 0, 0.8033], ["In", "2f", 0.25, 0.5, 0.0846], ["In", "4j", 0.0555, 0.5, 0.686]], "relaxed_in": "r²SCAN", "before_relaxation": {"source": "a guess, made by putting other elements into another crystal's structure, and relaxing or resizing it with learned potentials", "space_group": "Pmma", "cell": {"a": 9.071, "b": 3.659, "c": 7.455}, "sites": [["Mg", "2a", 0, 0, 0], ["Mg", "2e", 0.25, 0, 0.4421], ["Rh", "2e", 0.25, 0, 0.8104], ["In", "2f", 0.25, 0.5, 0.0959], ["In", "4j", 0.0507, 0.5, 0.685]]}}, "values": {"formation_energy_eV_per_atom": -0.338, "energy_above_hull_meV_per_atom": 0, "cohesive_energy_eV_per_atom": 3.01, "band_gap_eV": 0.0, "states_at_fermi_level_per_eV_per_atom": 0.31, "unenhanced_sommerfeld_coefficient_mJ_per_K2_per_mol_of_atoms": 0.72, "density_g_per_cm3": 6.52, "volume_Å3_per_atom": 21.04, "magnetic_order": "none", "dimensions_of_bonding": 3, "is_polar": false, "nearest_neighbours_Å": {"Mg–Rh": 2.68, "Rh–In": 2.73}, "neighbours": {"Mg1": "2 Rh at 2.68 Å (180° apart) and 8 In (4 at 3.02 and 4 at 3.03 Å)", "Mg2": "1 Rh at 2.73 Å and 10 In (2 at 3.17, 4 at 3.20 and 4 at 3.46 Å)", "Rh": "3 Mg (2 at 2.68 and 1 at 2.73 Å) and 6 In (4 at 2.73 and 2 at 2.81 Å)", "In1": "2 Rh at 2.81 Å, 6 Mg (4 at 3.02 and 2 at 3.17 Å) and 4 In (2 at 3.23 and 2 at 3.40 Å)", "In2": "2 Rh at 2.73 Å, 3 In (1 at 2.90, 1 at 3.23 and 1 at 3.40 Å) and 6 Mg (2 at 3.03, 2 at 3.20 and 2 at 3.46 Å)"}, "shortest_distances_of_other_pairs_Å": {"Mg–Mg": 3.82, "Rh–Rh": 3.82}, "lowest_mixture_of_other_formulas": [{"formula": "Mg3Rh2In7", "space_group": "C2/c", "share_of_atoms": 0.75, "formation_energy_eV_per_atom": -0.333, "structure_is_by_analogy": true}, {"formula": "Mg3RhIn", "space_group": "Cmcm", "share_of_atoms": 0.208, "formation_energy_eV_per_atom": -0.377, "structure_is_by_analogy": true}, {"formula": "MgIn", "space_group": "P4/mmm", "share_of_atoms": 0.042, "formation_energy_eV_per_atom": -0.136, "structure_is_from": "the Materials Project"}], "energy_above_that_mixture_meV_per_atom": -5}, "notes_on_the_results": {"notes": ["The relaxed crystal is itself among the listed phases, one built by analogy with a form of CeMgRhIn₃.", "No lower state came from starting with parallel or opposed spins."]}, "run_times": {"relaxation_and_ground_state": ["The learned potential PET-MAD, first guess at the structure, which DFT may not use (12 atoms): 11 s on 4 vCPUs (AMD EPYC).", "r²SCAN single point, 7 runs (12 atoms): from 12 s (126 k-points, light settings) to 32 s (126 k-points, spin-polarised, light settings) on 4 vCPUs (AMD EPYC), summing to 2.1 min.", "r²SCAN single point, 5 runs: from 12 s (12 atoms, 360 k-points) to 16 s (24 atoms, 72 k-points, spin-polarised, light settings) on 16 vCPUs (AMD EPYC), summing to 68 s.", "r²SCAN relaxation (12 atoms, 168 k-points, 9 steps): 15 s on 16 vCPUs (AMD EPYC).", "r²SCAN single point with band energies (12 atoms, 168 k-points, bands at 186 k-points): 11 s on 16 vCPUs (AMD EPYC).", "Together these used 34 vCPU-minutes."]}}